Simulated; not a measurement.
{"formula": "BaZn3Al2", "space_group": "Cmcm", "property": "orbital make-up of the electronic states", "method": {"name": "r²SCAN, with Löwdin's projections of the states", "program": "our DFT code", "known_error": "In our tests on 61 crystals, our DFT code and VASP agreed within 0.05 eV on a centre and 1 point on a share nine times in ten, but another choice of orbitals often changes a share by 10 to 60% of itself, and typically moves a centre by 0.1 eV, or by 0.3 for an early metal's d and 0.7 for a metal's p."}, "notes": ["Our DFT code projects the states on free atoms' orbitals, made orthogonal by Löwdin's method, and our own script averages over energy, so counts and shares are approximate.", "A shell's centre is the mean energy of the middle 80% of its filled states, over all its element's atoms, and its marks are the means around their 10% and 90% points. Its count includes its share of the bonds, so a formally empty shell has one too.", "In our tests against measurement (in arXiv:1505.05245 and arXiv:2007.11150), r²SCAN put the d states of Zn and Cd 1.6 to 3.2 eV too high.", "Energies are from the Fermi level, and states are counted down to −17 eV. A shell may have gaps between its marks, so its centre is a mean and needn't be a level. Weight in a distant band can pull a mark far out, and the centre too.", "Densities of states are of both spins, and are converged to about 5%, except beside narrow peaks and in dips. Those at the Fermi level are averaged over about 0.1 eV, so beside a steep edge they take in its tail.", "The empty d shell of Ba is projected on for the shares, and not for the counts.", "The d shell of Ba is wide enough to take in part of the neighbours' states, so its weight at the Fermi level can be too high.", "These states are calculated without spin–orbit coupling, which would split Ba 5p."], "caution": "Some of these results are doubtful; see the notes after them.", "structure": {"cell": {"a": 10.789, "b": 8.34, "c": 5.466}, "sites": [["Ba", "4c", 0, 0.163, 0.25], ["Zn", "4c", 0, 0.584, 0.25], ["Zn", "8g", 0.1863, 0.7778, 0.25], ["Al", "8e", 0.2956, 0, 0]], "relaxed_in": "r²SCAN", "starting_structure": "a calculated one from the Alexandria database"}, "values": {"filled_shells": {"Ba 5p": {"electrons_per_atom": 6.0, "centre_eV": -14.08, "lower_mark_eV": -14.4, "upper_mark_eV": -13.5}, "Zn 3d": {"electrons_per_atom": 10.0, "centre_eV": -7.98, "lower_mark_eV": -8.4, "upper_mark_eV": -7.7}, "Al 3p": {"electrons_per_atom": 3.1, "centre_eV": -3.65, "lower_mark_eV": -7.9, "upper_mark_eV": -1.0}}, "states_at_the_fermi_level_per_eV_per_atom": 0.28, "mean_states_per_eV_per_atom_in_ranges_from_the_fermi_level": {"−1.5 to 0 eV": 0.3, "−0.3 to 0 eV": 0.22, "0 to 0.3 eV": 0.46, "0 to 1.5 eV": 0.45}, "shares_at_the_fermi_level_percent": {"Ba 5d": 28, "Al 3p": 24, "Zn 3d": 2, "the rest": 46}, "states_at_the_fermi_level_per_eV_per_atom_of_its_element": {"Ba 5d": 0.48, "Zn 3d": 0.009, "Al 3p": 0.2}}, "ground_state": {"method": "r²SCAN", "program": "our DFT code", "energy_above_hull_meV_per_atom": 23, "magnetic_order": "none"}, "notes_on_the_results": {"notes": ["Within 1.5 eV of the Fermi level the density of states, per eV and atom and averaged over about 0.1 eV, is highest (0.54) at +0.30 eV. Within 1.5 eV of the Fermi level it is lowest (0.21) at −0.15 eV.", "The rest of the states lies in shells that aren't named, such as most elements' outer s, or in no orbital, as between the atoms. At the Fermi level it is so large that the named shells are a poor description. Most metals' empty p shells aren't projected on, so their neighbours' counts and shares take in part of that weight."]}, "run_times": {"this_property": ["Our DFT code, r²SCAN single point with density of states, 2 runs (12 atoms, 252 k-points, 1,200-point k-mesh for the density of states): 31 to 35 s each on 16 vCPUs (AMD EPYC).", "Of these, the runs added for the analysis of the shells (methods run: r²SCAN) used 9.3 vCPU-minutes.", "Of these, the runs added for the analysis of the Fermi level (methods run: r²SCAN) used 8.3 vCPU-minutes.", "A calculation may also rest on runs that weren't added for it."]}}